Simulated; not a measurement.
{"formula": "Sc2Au4Zn3", "space_group": "C2/m", "property": "electric field gradients and quadrupole couplings", "method": {"name": "r²SCAN", "program": "dft", "known_error": "These runs use's own PAW data, which differ from the ground state's."}, "notes": ["The gradients are for atoms at rest. Vzz is the tensor's principal value of largest size. A coupling is the size of eQVzz/h, for the isotope's tabulated quadrupole moment Q (Stone, IAEA, INDC(NDS)-0833, 2021). A site's number counts its element's sites in the structure's order.", "Spin–orbit coupling is left out, which can move the gradients at and beside Au. In our tests it moved some heavy elements' by next to nothing, and Bi's in Bi₂Se₃ by over half."], "caution": "Some of these results are doubtful; see the notes after them.", "values": {"sites": {"Sc": {"Vzz_1e21_V_per_m2": 2.13, "asymmetry": 0.43, "isotope": "45Sc", "quadrupole_coupling_size_MHz": 11.3, "highest_NQR_line_MHz": 2.38}, "Au1": {"Vzz_1e21_V_per_m2": -10.2, "asymmetry": 0.29, "Vzz_axis": "at 21° to its shortest bond (to Zn)", "isotope": "197Au", "quadrupole_coupling_size_MHz": 134, "highest_NQR_line_MHz": 68.1}, "Au2": {"Vzz_1e21_V_per_m2": 1.47, "asymmetry": 0.34, "Vzz_axis": "at 38° to its shortest bond (to Zn)", "isotope": "197Au", "quadrupole_coupling_size_MHz": 19.5, "highest_NQR_line_MHz": 9.93}, "Zn1": {"Vzz_1e21_V_per_m2": 1.18, "asymmetry": 0.96, "isotope": "67Zn", "quadrupole_coupling_size_MHz": 3.47, "highest_NQR_line_MHz": 0.925}, "Zn2": {"Vzz_1e21_V_per_m2": 3.44, "asymmetry": 0.7, "isotope": "67Zn", "quadrupole_coupling_size_MHz": 10.1, "highest_NQR_line_MHz": 2.82}}}, "structure": {"cell": {"a": 8.066, "b": 4.6, "c": 8.549, "beta": 97.67}, "sites": [["Sc", "4i", 0.3707, 0, 0.232], ["Au", "4i", 0.0526, 0, 0.3362], ["Au", "4i", 0.3124, 0, 0.903], ["Zn", "2a", 0, 0, 0], ["Zn", "4i", 0.2696, 0, 0.5875]], "relaxed_in": "r²SCAN", "starting_structure": "a calculated one from the Alexandria database"}, "ground_state": {"method": "r²SCAN", "program": "dft", "energy_above_hull_meV_per_atom": 53, "magnetic_order": "none"}, "notes_on_the_results": {"notes": ["By Löwdin's projections in the DFT code, Au1's d orbitals hold 9.69 electrons, and dxy + dx²−y² − (dxz + dyz)/2 − dz² is +0.02, with z along the axis of Vzz; Au2's d orbitals hold 9.68 electrons, and dxy + dx²−y² − (dxz + dyz)/2 − dz² is +0.01, with z along the axis of Vzz. These counts move charge from anions to cations, so they compare only between sites with like neighbours, and to about 0.03 electron. A positive imbalance makes Vzz more positive, but uneven p orbitals, which aren't counted, often outweigh it.", "The gradient at Au1 and Au2 is less sure than the known error says. Those of linear gold(I) were 11 to 38% too small, and those of square-planar gold(III) up to 1.9 mm/s off, most of all where the measured one is near zero.", "At Sc, Zn1 and Zn2, a coarser mesh of k-points may change the gradient by up to a quarter, or by 0.04 × 10²¹ V/m² where it is small.", "Where the asymmetry is near 1, Vzz's sign and axis say little."]}, "run_times": {"this_property": ["r²SCAN single point with electric field gradients (9 atoms, 2,592 k-points): 39 s on 16 vCPUs (Intel Xeon).", "r²SCAN single point with electric field gradients on a coarser k-mesh as a check (9 atoms, 1,200 k-points): 1.9 min on 4 vCPUs (Intel Xeon).", "r²SCAN single point (9 atoms, 576 k-points): 16 s on 16 vCPUs (AMD EPYC).", "Together these used 22 vCPU-minutes."]}}